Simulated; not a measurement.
{"formula": "CsGdBeS3", "space_group": "Cmcm", "property": "effective masses", "method": {"name": "r²SCAN+rVV10 without spin–orbit coupling or phonons, as the bare bands' conductivity masses, averaged over each edge's carriers at 300 K", "program": "The DFT code and BoltzTraP2 26.3.1", "known_error": "We have no test on magnets, whose masses depend strongly on the functional."}, "notes": ["A carrier's mass is the harmonic mean over directions.", "The distance to the next band is the least at one k-point, among the states within 0.1 eV of the edge.", "Spin–orbit coupling on its heavy atoms can change the masses markedly.", "The moments are held in their order, which a real crystal may have lost at 300 K. Another order, even of nearly the same energy, can halve or double a heavy mass.", "The remaining notes are on the crystal's structure and ground state.", "The gap in r²SCAN+rVV10 is typically 20 to 30% too narrow, by our tests.", "r²SCAN+rVV10 can choose the wrong magnetic order, or give one to a crystal that really has none."], "structure": {"cell": {"a": 3.923, "b": 15.226, "c": 10.497}, "sites": [["Cs", "4c", 0, 0.2644, 0.25], ["Gd", "4a", 0, 0, 0], ["Be", "4c", 0, 0.5435, 0.25], ["S", "4c", 0, 0.9562, 0.25], ["S", "8f", 0, 0.3867, 0.5796]], "relaxed_in": "r²SCAN+rVV10", "starting_structure": "a calculated one from the Open Quantum Materials Database"}, "values": {"electron_mass_mₑ": 0.86, "electron_masses_by_direction_mₑ": {"along a": 0.47, "along b": 1.4, "along c": 1.5}, "electron_density_of_states_mass_mₑ": 0.94, "effective_density_of_conduction_states_at_300_K_per_cm3": 2.3e+19, "distance_to_the_next_conduction_band_of_its_spin_eV": 0.14, "hole_mass_mₑ": 1.1, "hole_masses_by_direction_mₑ": {"along a": 0.42, "along c": 7.4, "along b": 8.4}, "hole_density_of_states_mass_mₑ": 2.2, "effective_density_of_valence_states_at_300_K_per_cm3": 8.5e+19, "distance_to_the_next_valence_band_of_its_spin_eV": 0.0}, "ground_state": {"method": "r²SCAN+rVV10", "program": "dft", "energy_above_hull_meV_per_atom": 41, "magnetic_order": "antiferromagnetic"}, "notes_on_the_results": {"notes": ["The magnetic cell is twice as large as the crystal's primitive cell. That folds the bands, so the next band can be the same one, brought from another wavevector."]}, "run_times": {"this_property": ["r²SCAN+rVV10 single point with band energies, 6 runs (24 atoms, 72 k-points, spin-polarised): from 43 s (bands at 33 k-points) to 3.1 min (bands at 255 k-points) on 16 vCPUs, summing to 10 min.", "BoltzTraP2, band interpolation and Boltzmann transport (24 atoms, 30 bands, 651 irreducible k-points): 37 s on 4 vCPUs (AMD EPYC).", "Together these used 2.8 vCPU-hours."]}}